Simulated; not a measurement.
{"material": "amorphous Ta₀.₇Ga₀.₃O₂.₂ on 4H-SiC", "family": "amorphous insulators on GaN and silicon carbide", "design": {"channel": "4H-SiC", "host": "Ta", "guest": "Ga", "share": 0.3, "nitrogen": 0}, "what": "one cell of amorphous Ta₀.₇Ga₀.₃O₂.₂", "formula": "Ga9Ta21O66", "method": "Quenched from the melt with the learned potential PET-MAD, which also gave the vibrations, and relaxed with its cell in r²SCAN (our DFT code). The gap with vibrations is from one snapshot, so its difference from the gap at rest is noisy. A gap is at Γ. It passes over one filled level for every 20 anions, and up to as many empty ones that are spread over fewer than ten atoms. The optical permittivity is from r²SCAN in VASP.", "check_against_measurements": {"summary": "Barriers for holes were compared with 18 photoemission values from three groups, mostly of simple oxides on GaN. A change of insulator within one group's values was 0.63 eV off, against 1.03 eV for predicting no change, but among the metal oxides alone it was hardly better than predicting no change. Barriers for electrons failed the same check (1.6 eV off, no better than no change), and oxynitrides, the interface's own dipole and the other properties are unchecked.", "properties": {"barrier for holes": {"bar": "missed, with an error in a change of 0.63 eV, where 0.5 was allowed and predicting no change gives 1.03", "least_change_taken_as_resolved": "0.65 eV"}}, "failed": {"barrier for electrons": "an error in a change of 1.63 eV, against a bar of 0.50 and 1.60 for predicting no change"}}, "known_limit": "Against 12 measured cases on GaN and SiC, ten of this method's conduction edges were within about 0.8 eV, as often high as low. MgO's was about 3 eV too low, and that of an oxide of Al and Ti 1.5 eV too high. So a change in the barrier for electrons between insulators was no better than predicting none.", "caveats": ["By our own rule, a cell is partly crystallised if its cations' strongest Bragg peak is over half a perfect crystal's. Glassy ones have 0.15 to 0.4 of it, and some lie between.", "The hybrid's gaps of these glasses can miss those of real films by about 2 eV either way. Silica's is 9.9 eV against a measured 8.9 (Afanas'ev and Stesmans, 2000), and MgO's barriers on GaN are 2.3 eV for holes and 0.1 for electrons, against a measured 1.2 and 2.8 (Supardan and colleagues, 2019)."], "quench_ps": 14.1, "partly_crystallised": false, "density_g_cm3": 6.251, "optical_permittivity_zz": 3.543, "gap_ev": {"r2scan": 4.159, "hse06": 5.264, "dielectric_dependent_pbe0": 6.341, "dielectric_dependent_pbe0_with_vibrations": 6.365}, "cations": {"Ga": {"anions_around": 4.667, "median_bond_angstrom": 1.909}, "Ta": {"anions_around": 5.619, "median_bond_angstrom": 1.957}}, "largest_force_left_ev_angstrom": 0.038, "structure_from_learned_potential": {"lattice_angstrom": [[11.348, 0.0, 0.0], [0.0, 11.348, 0.0], [0.0, 0.0, 11.348]], "sites_fractional": [["O", 0.7269, 0.737, 0.0319], ["O", 0.1948, 0.0462, 0.3822], ["Ga", 0.2223, 0.3557, 0.0788], ["Ga", 0.3612, 0.0144, 0.3877], ["O", 0.6442, 0.4535, 0.3961], ["O", 0.6221, 0.0012, 0.9444], ["O", 0.665, 0.5245, 0.1645], ["O", 0.1973, 0.8279, 0.9737], ["Ta", 0.7389, 0.0638, 0.83], ["Ga", 0.5294, 0.4281, 0.1208], ["O", 0.8204, 0.1406, 0.7043], ["Ta", 0.76, 0.5316, 0.303], ["O", 0.1466, 0.9319, 0.191], ["Ga", 0.4353, 0.0914, 0.6676], ["O", 0.4399, 0.3939, 0.8543], ["O", 0.0585, 0.9867, 0.6025], ["Ta", 0.5541, 0.5281, 0.5336], ["O", 0.5583, 0.7609, 0.2235], ["O", 0.6817, 0.3327, 0.5721], ["O", 0.1968, 0.1734, 0.6978], ["Ta", 0.8256, 0.2916, 0.63], ["O", 0.3908, 0.1634, 0.8127], ["O", 0.8845, 0.2026, 0.4871], ["Ta", 0.2997, 0.9129, 0.0862], ["Ta", 0.2134, 0.1445, 0.864], ["O", 0.1247, 0.2448, 0.4837], ["Ga", 0.9612, 0.2599, 0.1206], ["O", 0.4602, 0.8925, 0.4069], ["O", 0.5785, 0.7256, 0.8075], ["O", 0.9468, 0.3954, 0.5743], ["O", 0.436, 0.1613, 0.3622], ["O", 0.0878, 0.4616, 0.3479], ["Ga", 0.1082, 0.0996, 0.2451], ["Ta", 0.711, 0.7464, 0.6776], ["Ta", 0.5946, 0.8057, 0.3764], ["O", 0.0627, 0.3877, 0.1146], ["O", 0.4623, 0.3888, 0.5001], ["Ta", 0.0703, 0.5408, 0.2025], ["O", 0.494, 0.1463, 0.057], ["O", 0.0018, 0.8066, 0.4436], ["Ta", 0.4805, 0.5532, 0.8417], ["Ta", 0.7732, 0.4262, 0.9291], ["Ta", 0.8913, 0.7105, 0.0413], ["Ta", 0.8092, 0.054, 0.3954], ["O", 0.6904, 0.5899, 0.6205], ["O", 0.7084, 0.9076, 0.769], ["O", 0.2395, 0.2207, 0.1914], ["O", 0.315, 0.7486, 0.1424], ["O", 0.9523, 0.006, 0.3158], ["O", 0.619, 0.3484, 0.0036], ["O", 0.4381, 0.8616, 0.9919], ["O", 0.8235, 0.9789, 0.535], ["O", 0.702, 0.9356, 0.3406], ["O", 0.0279, 0.1114, 0.0945], ["Ta", 0.4071, 0.1941, 0.1917], ["Ga", 0.5991, 0.6711, 0.1017], ["O", 0.0812, 0.0499, 0.859], ["O", 0.4639, 0.5555, 0.6775], ["Ta", 0.5022, 0.2496, 0.9226], ["O", 0.49, 0.571, 0.0357], ["O", 0.6266, 0.1958, 0.8274], ["O", 0.5121, 0.3219, 0.2509], ["O", 0.9082, 0.8001, 0.1906], ["O", 0.8632, 0.4076, 0.3424], ["O", 0.8268, 0.3636, 0.7885], ["O", 0.9035, 0.5761, 0.1883], ["O", 0.3246, 0.623, 0.8877], ["O", 0.1855, 0.2858, 0.9356], ["O", 0.279, 0.0498, 0.9897], ["O", 0.8405, 0.3238, 0.0433], ["O", 0.065, 0.6437, 0.0405], ["O", 0.648, 0.8156, 0.5512], ["O", 0.8737, 0.7678, 0.6694], ["O", 0.3892, 0.3349, 0.0695], ["O", 0.3246, 0.0434, 0.5569], ["Ta", 0.5412, 0.8836, 0.8662], ["Ta", 0.9956, 0.336, 0.4216], ["O", 0.232, 0.5209, 0.1215], ["O", 0.0015, 0.2291, 0.2803], ["O", 0.5128, 0.6542, 0.4455], ["Ta", 0.2355, 0.6711, 0.02], ["O", 0.7414, 0.6779, 0.3669], ["Ta", 0.1631, 0.0995, 0.553], ["Ta", 0.5625, 0.2639, 0.4407], ["O", 0.5372, 0.1595, 0.5671], ["Ga", 0.9436, 0.877, 0.575], ["O", 0.4643, 0.9516, 0.7428], ["O", 0.112, 0.6931, 0.2669], ["O", 0.3702, 0.0162, 0.2097], ["O", 0.692, 0.1783, 0.3697], ["Ga", 0.9883, 0.9999, 0.9782], ["O", 0.643, 0.5157, 0.861], ["O", 0.9434, 0.8444, 0.9642], ["O", 0.8621, 0.5628, 0.9503], ["Ta", 0.0311, 0.8393, 0.2872], ["O", 0.8487, 0.0749, 0.9431]]}, "structure_after_r2scan": {"lattice_angstrom": [[11.4, 0.018, 0.202], [0.018, 11.082, 0.071], [0.202, 0.071, 11.533]], "sites_fractional": [["O", 0.7306, 0.7424, 0.031], ["O", 0.1885, 0.0474, 0.3846], ["Ga", 0.2239, 0.3502, 0.0769], ["Ga", 0.3571, 0.0028, 0.3863], ["O", 0.6459, 0.4399, 0.3981], ["O", 0.5823, 0.0573, 0.8935], ["O", 0.6574, 0.529, 0.1716], ["O", 0.2059, 0.8316, 0.9805], ["Ta", 0.7434, 0.0798, 0.821], ["Ga", 0.5259, 0.4321, 0.1245], ["O", 0.8267, 0.1517, 0.6978], ["Ta", 0.7547, 0.5254, 0.3013], ["O", 0.151, 0.9316, 0.195], ["Ga", 0.4043, 0.0977, 0.6658], ["O", 0.4575, 0.3883, 0.8671], ["O", 0.0566, 0.981, 0.6058], ["Ta", 0.5589, 0.5159, 0.5467], ["O", 0.566, 0.7624, 0.2287], ["O", 0.6658, 0.3489, 0.5901], ["O", 0.2363, 0.1514, 0.6934], ["Ta", 0.8173, 0.3122, 0.6258], ["O", 0.404, 0.1737, 0.8231], ["O", 0.8715, 0.2122, 0.4849], ["Ta", 0.3069, 0.9095, 0.0903], ["Ta", 0.2282, 0.1456, 0.8682], ["O", 0.1091, 0.2435, 0.5002], ["Ga", 0.9579, 0.2545, 0.1198], ["O", 0.462, 0.8839, 0.4066], ["O", 0.5691, 0.7335, 0.804], ["O", 0.9275, 0.4181, 0.5502], ["O", 0.4293, 0.1577, 0.3637], ["O", 0.0909, 0.4567, 0.3427], ["Ga", 0.11, 0.0974, 0.2411], ["Ta", 0.7071, 0.7456, 0.6793], ["Ta", 0.5983, 0.7988, 0.3809], ["O", 0.0613, 0.3826, 0.1108], ["O", 0.4541, 0.3898, 0.5036], ["Ta", 0.0639, 0.5345, 0.1992], ["O", 0.5136, 0.1429, 0.0787], ["O", 0.9992, 0.8002, 0.4392], ["Ta", 0.486, 0.5492, 0.849], ["Ta", 0.7727, 0.4149, 0.9215], ["Ta", 0.8917, 0.7055, 0.0383], ["Ta", 0.8073, 0.0549, 0.3994], ["O", 0.696, 0.5889, 0.6225], ["O", 0.6946, 0.9175, 0.7746], ["O", 0.236, 0.2154, 0.1894], ["O", 0.3214, 0.7445, 0.1399], ["O", 0.9478, 0.0032, 0.3175], ["O", 0.6217, 0.3513, 0.0184], ["O", 0.4537, 0.8733, 0.9962], ["O", 0.8253, 0.9799, 0.5373], ["O", 0.7049, 0.9343, 0.348], ["O", 0.0229, 0.103, 0.0927], ["Ta", 0.4061, 0.1922, 0.1954], ["Ga", 0.6001, 0.6783, 0.1012], ["O", 0.0919, 0.0559, 0.8595], ["O", 0.4692, 0.5498, 0.6862], ["Ta", 0.5228, 0.2346, 0.933], ["O", 0.4919, 0.5776, 0.0365], ["O", 0.6721, 0.2439, 0.8459], ["O", 0.4992, 0.3277, 0.2562], ["O", 0.9121, 0.8038, 0.182], ["O", 0.8675, 0.4013, 0.321], ["O", 0.8453, 0.3811, 0.7753], ["O", 0.9007, 0.5781, 0.1822], ["O", 0.3247, 0.6173, 0.8914], ["O", 0.1923, 0.2911, 0.9315], ["O", 0.2869, 0.0572, 0.9965], ["O", 0.8456, 0.3097, 0.0293], ["O", 0.068, 0.6362, 0.0352], ["O", 0.6491, 0.8181, 0.5546], ["O", 0.869, 0.7703, 0.6749], ["O", 0.3921, 0.3268, 0.0701], ["O", 0.3209, 0.0234, 0.5449], ["Ta", 0.5275, 0.8975, 0.8504], ["Ta", 0.9908, 0.3341, 0.4156], ["O", 0.2324, 0.5154, 0.1242], ["O", 0.0025, 0.2243, 0.2786], ["O", 0.5254, 0.6467, 0.456], ["Ta", 0.2365, 0.666, 0.0215], ["O", 0.7469, 0.6735, 0.3669], ["Ta", 0.1627, 0.0918, 0.5511], ["Ta", 0.5478, 0.2606, 0.4388], ["O", 0.5202, 0.1613, 0.571], ["Ga", 0.9433, 0.8706, 0.5711], ["O", 0.4242, 0.9485, 0.7455], ["O", 0.1106, 0.6902, 0.2547], ["O", 0.3686, 0.0108, 0.2158], ["O", 0.6834, 0.1783, 0.3781], ["Ga", 0.9903, 0.9979, 0.9715], ["O", 0.6498, 0.5206, 0.8618], ["O", 0.9518, 0.8382, 0.9566], ["O", 0.8585, 0.5541, 0.9552], ["Ta", 0.0274, 0.8372, 0.2832], ["O", 0.8433, 0.059, 0.9356]]}, "run_times": ["r²SCAN and HSE06 on the channel's crystal in our DFT code (8 atoms): 8 s on 16 vCPUs (Intel Xeon).", "melt, quench and vibrations of the glass with PET-MAD, 6 runs (96 atoms): 1,334 to 1,470 s each on 4 vCPUs (AMD EPYC).", "r²SCAN relaxation of the glass in our DFT code, 6 runs (96 atoms): 262 to 1,346 s each on 16 vCPUs (Intel Xeon).", "levels of the glass in our DFT code, once with HSE06 and twice with dielectric-dependent PBE0, 6 runs (96 atoms): 199 to 404 s each on 16 vCPUs (AMD EPYC).", "melt and quench of the insulator on the channel with PET-MAD, 10 runs (276 atoms): 1,074 to 2,753 s each on 16 vCPUs (AMD EPYC).", "r²SCAN relaxation of the stack in our DFT code, 10 runs (372 atoms): 170 to 690 s each on 16 vCPUs (AMD EPYC, Intel Xeon)."]}